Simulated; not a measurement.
{"formula": "Na3Mn2CrS6", "space_group": "C2/m", "property": "Bader charges", "method": {"name": "r²SCAN, with Bader's analysis of the density", "program": "our DFT code", "known_error": "In our tests on over 100 crystals, our DFT code's and VASP's mean charges of an element differed by 0.01 e in the median, and by about 0.3 e at most, in perchlorates, where our DFT code's match a calculation with all the electrons."}, "notes": ["Sites are numbered by element in the order of the structure's list, and are given only where an element's atoms differ by 0.05 e or more.", "A Bader charge is not an oxidation state: in a salt it's usually smaller, and in an alloy it also counts how the atoms share the space.", "Our own script averages the atoms' charges, and gives any maximum of the density on a bond between two like atoms of a non-metal or metalloid to those atoms.", "The remaining notes are on the crystal's structure and ground state.", "r²SCAN can choose the wrong magnetic order, or give one to a crystal that really has none."], "caution": "The crystal's structure or ground state is in some doubt; see the notes after the results.", "values": {"mean_charges_e": {"Na": 0.85, "Mn": 1.36, "Cr": 1.44, "S": -1.12}, "charges_of_unlike_sites_e": {"S1": -1.07, "S2": -1.14}, "mean_basin_volumes_Å3": {"Na": 8.9, "Mn": 10.2, "Cr": 9.8, "S": 27.0}}, "structure": {"cell": {"a": 6.409, "b": 10.521, "c": 6.881, "beta": 109.4}, "sites": [["Na", "2a", 0, 0, 0], ["Na", "4g", 0, 0.3322, 0], ["Mn", "4h", 0, 0.1696, 0.5], ["Cr", "2d", 0, 0.5, 0.5], ["S", "4i", 0.2306, 0, 0.6911], ["S", "8j", 0.2186, 0.3329, 0.7103]], "relaxed_in": "r²SCAN", "starting_structure": "a calculated one from the Alexandria database"}, "ground_state": {"method": "r²SCAN", "program": "our DFT code", "energy_above_hull_meV_per_atom": 22, "magnetic_order": "antiferromagnetic"}, "notes_on_the_results": {"notes": ["The remaining notes are on the crystal's structure and ground state.", "In its magnetic order, a distortion strains the crystal by up to 0.4% and shifts atoms by up to 0.03 Å, which is averaged out in the structure that is given.", "Calculated moments can open a gap as narrow as this crystal's in one that is really a metal, as r²SCAN's do in TaSe₂, though a real gap may also be wider."]}, "run_times": {"this_property": ["Our DFT code, r²SCAN single point with Bader charges (24 atoms, 256 k-points, spin-polarised): 5.0 min on 16 vCPUs (Intel Xeon)."]}}